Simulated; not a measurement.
{"formula": "MgNi2RhC", "space_group": "P4/mmm", "property": "plasma frequency and Fermi velocity", "method": {"name": "r²SCAN", "program": "The DFT code and BoltzTraP2 26.3.1", "known_error": "In our tests on 28 metals, its plasma frequencies missed the measured ones by 13% in the median and were mostly too high, most of all in the magnets Fe and FeSn, at 1.7 and 2.6 times the measured."}, "notes": ["BoltzTraP2 interpolated the bands from 565 irreducible k-points. The sums over the Fermi surface are at 300 K, without spin–orbit coupling. The plasma frequency is Drude's, unscreened. All electrons are taken to have one mean free path λ, which isn't calculated. Correlations that make electrons heavier are left out.", "These are the figures of the magnetic order that is given, and can change much with that order."], "caution": "The crystal's structure or ground state is in some doubt; see the notes after the results.", "structure": {"cell": {"a": 3.809, "c": 4.001}, "sites": [["Mg", "1a", 0, 0, 0], ["Ni", "2e", 0, 0.5, 0.5], ["Rh", "1c", 0.5, 0.5, 0], ["C", "1d", 0.5, 0.5, 0.5]], "relaxed_in": "r²SCAN", "starting_structure": "a calculated one from the Alexandria database"}, "values": {"plasma_frequency_eV": 3.55, "rms_fermi_velocity_1e5_m_per_s": 3.11, "resistivity_times_mean_free_path_1e-16_ohm_m2": 13.6, "lowest_plasma_frequency_eV": 3.38, "highest_plasma_frequency_eV": 3.86, "resistivity_times_mean_free_path_along_best_axis_1e-16_ohm_m2": 10.9, "resistivity_times_mean_free_path_along_worst_axis_1e-16_ohm_m2": 15.5}, "ground_state": {"method": "r²SCAN", "program": "dft", "energy_above_hull_meV_per_atom": 35, "magnetic_order": "antiferromagnetic", "kind_of_order_is_decided_in_this_method": false}, "notes_on_the_results": {"notes": ["The plasma frequency is 3.38 eV in the ab plane and 3.86 along c, with a root mean square of 3.55. On their own k-mesh, these sums have 0.58 states per eV and atom at the Fermi level.", "The resistivity times λ is 15.5 × 10⁻¹⁶ Ω m² in the ab plane and 10.9 along c, with a harmonic mean of 13.6.", "The remaining notes are on the crystal's structure and ground state.", "The magnetic order is undecided, since the lowest states are too close to rank with confidence. DFT often gives a metal weak moments that the real one lacks, so this one's may not be real."]}, "run_times": {"this_property": ["r²SCAN single point with band energies, 3 runs (5 atoms, 1,452 k-points, spin-polarised): from 11 s (bands at 221 k-points) to 15 s (bands at 320 k-points) on 16 vCPUs (AMD EPYC), summing to 41 s.", "BoltzTraP2, band interpolation and Boltzmann transport, 2 runs (5 atoms, 6 bands): 10 s (221 irreducible k-points) and 10 s (565 irreducible k-points) on 4 vCPUs (AMD EPYC).", "Together these used 12 vCPU-minutes."]}}